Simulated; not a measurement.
{"formula": "BiZrO4", "space_group": "P-1", "property": "dielectric response", "method": {"name": "r²SCAN perturbation theory, at 0 K", "program": "dft", "known_error": "In our tests of r²SCAN on salts of Pb or Bi, without spin–orbit coupling, the static permittivity was typically 17% from the measured one and up to 68% (12 crystals), and no electronic permittivity under 10 was compared with a measurement."}, "notes": ["The indices and the reflectance, at normal incidence, hold well below the gap and above the vibrations, and the polarisability is by Clausius and Mossotti's relation. A single permittivity is a mean over directions, and the single index and the reflectance follow from the mean electronic permittivity. The principal indices are listed lowest first, and the birefringence is their spread.", "Tensors have x along a and y in the plane of a and b, and a Born tensor is that of the atom at its site's listed position, with a row for each direction of the field. An element's sites are numbered in the structure's order.", "The listed frequencies are harmonic, at Γ and transverse, with each degenerate set given once. Stability away from Γ wasn't calculated.", "The remaining notes are on the crystal's structure and ground state.", "The gap in r²SCAN is typically 20 to 30% too narrow, by our tests."], "caution": "Some of these results are doubtful; see the notes after them.", "structure": {"cell": {"a": 5.372, "b": 7.734, "c": 7.728, "alpha": 95.27, "beta": 88.66, "gamma": 94.99}, "sites": [["Bi", "2i", 0.2242, 0.3334, 0.1807], ["Bi", "2i", 0.2492, 0.8669, 0.1423], ["Zr", "2i", 0.2647, 0.3551, 0.6748], ["Zr", "2i", 0.3023, 0.8412, 0.6083], ["O", "2i", -0.0032, 0.0981, 0.2158], ["O", "2i", 0.0595, 0.7931, 0.4032], ["O", "2i", 0.1145, 0.3084, 0.9236], ["O", "2i", 0.1038, 0.5868, 0.6895], ["O", "2i", 0.4447, 0.1005, 0.6409], ["O", "2i", 0.4191, 0.3391, 0.426], ["O", "2i", 0.4048, 0.5802, 0.1799], ["O", "2i", 0.4972, 0.8377, 0.8648]], "relaxed_in": "r²SCAN", "starting_structure": "a calculated one from the Materials Project"}, "values": {"static_permittivity": 29.4, "electronic_permittivity": 5.7, "ionic_permittivity": 23.7, "refractive_index": 2.39, "principal_refractive_indices": [2.332, 2.389, 2.439], "birefringence": 0.107, "reflectance_below_the_gap": 0.168, "electronic_polarisability_Å3_per_formula_unit": 11.6, "static_permittivity_tensor": [[30.1, 4.7, -3.0], [4.7, 32.1, 0.8], [-3.0, 0.8, 25.9]], "electronic_permittivity_tensor": [[5.85, 0.14, -0.04], [0.14, 5.73, 0.12], [-0.04, 0.12, 5.51]], "born_charges_e": [{"site": "Bi1", "mean": 5.1, "tensor": [[4.93, 0.14, 0.36], [-0.04, 5.07, 0.09], [0.43, 0.23, 5.29]]}, {"site": "Bi2", "mean": 4.93, "tensor": [[4.97, 0.2, -0.3], [0.06, 5.32, 0.17], [-0.01, 0.09, 4.5]]}, {"site": "Zr1", "mean": 5.95, "tensor": [[6.39, -0.22, -0.04], [0.45, 5.61, 0.57], [-0.67, 0.15, 5.85]]}, {"site": "Zr2", "mean": 5.41, "tensor": [[5.7, 0.46, 0.24], [0.49, 4.84, 0.06], [0.24, 0.3, 5.69]]}, {"site": "O1", "mean": -2.57, "tensor": [[-3.09, 0.48, 0.94], [0.65, -2.54, -0.34], [0.92, -0.18, -2.08]]}, {"site": "O2", "mean": -2.98, "tensor": [[-3.43, -1.15, -0.74], [-1.05, -1.82, -0.08], [-1.06, -0.07, -3.68]]}, {"site": "O3", "mean": -2.6, "tensor": [[-2.45, -0.75, -0.27], [-0.86, -1.72, 0.25], [-0.25, 0.02, -3.64]]}, {"site": "O4", "mean": -2.55, "tensor": [[-2.61, 0.76, 0.53], [0.74, -3.53, -0.07], [0.49, -0.08, -1.52]]}, {"site": "O5", "mean": -2.88, "tensor": [[-2.58, -0.36, -0.44], [-0.31, -3.64, -0.3], [-0.33, -0.22, -2.41]]}, {"site": "O6", "mean": -2.73, "tensor": [[-2.65, 0.6, 0.47], [0.58, -1.92, 0.12], [0.4, -0.03, -3.62]]}, {"site": "O7", "mean": -2.54, "tensor": [[-2.69, -0.3, -0.83], [-0.71, -3.32, -0.34], [-0.57, -0.14, -1.6]]}, {"site": "O8", "mean": -2.55, "tensor": [[-2.5, 0.15, 0.09], [0.01, -2.36, -0.13], [0.4, -0.05, -2.79]]}], "infrared_active_frequencies_cm-1": [84, 98, 100, 124, 154, 174, 178, 190, 200, 212, 218, 226, 238, 249, 268, 274, 290, 314, 331, 374, 383, 403, 417, 431, 441, 496, 499, 541, 561, 575, 624, 674, 720], "permittivity_that_each_adds": [1.53, 1.88, 2.87, 0.67, 1.37, 0.3, 1.51, 0.08, 0.07, 0.59, 0.7, 0.69, 1.11, 0.46, 1.3, 0.2, 2.94, 1.19, 0.91, 1.14, 0.2, 0.22, 0.32, 0.13, 0.38, 0.45, 0.13, 0.06, 0.08, 0.12, 0.03, 0.02, 0.02], "other_optical_frequencies_cm-1": [55, 72, 74, 88, 99, 112, 142, 151, 156, 172, 186, 220, 225, 238, 245, 280, 290, 308, 322, 325, 353, 357, 374, 391, 409, 428, 448, 482, 500, 519, 542, 555, 581, 601, 617, 712], "highest_polar_longitudinal_frequency_cm-1": 734}, "ground_state": {"method": "r²SCAN", "program": "dft", "energy_above_hull_meV_per_atom": 44, "magnetic_order": "none"}, "notes_on_the_results": {"notes": ["The k-mesh may be coarse for the vibrations. It wasn't refined further, since a small error in their forces would change the static permittivity by under 4%.", "The least direct gap is only 1.47 eV in r²SCAN, whose gaps are usually too narrow, and spin–orbit coupling is left out, so the electronic permittivity and the figures that follow from it may be far off.", "Of the 23.7 that the ions add to the mean permittivity, 2.94 comes from the vibration at 290 cm⁻¹ (kinetic energy 70% O and 25% Zr) and 2.87 from that at 100 cm⁻¹ (52% Bi, 33% O and 15% Zr). The lowest vibration that adds 0.1 or more is at 84 cm⁻¹ (85% Bi), and adds 1.53. The polar vibrations' mean frequency, weighted by what each adds and taken over inverse squares, is 152 cm⁻¹.", "The lowest optical vibration's kinetic energy is 65% Bi, 24% Zr and 12% O, and the highest one's 98% O.", "The structure's symmetry forbids piezoelectricity.", "The remaining notes are on the crystal's structure and ground state.", "The crystal's relaxation moved far from the starting structure.", "Learned potentials relaxed some other structures of this formula and put them higher, and DFT didn't calculate them, so one may still be lower."]}, "run_times": {"this_property": ["r²SCAN DFPT Γ-point phonons, permittivity and Born charges with their ground state (24 atoms, 72 k-points, further k-points of its own for the field's response): 9 s on one H100 GPU."]}}